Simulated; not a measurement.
{"formula": "Sc6Cu5Al", "space_group": "Cmmm", "property": "electric field gradients and quadrupole couplings", "method": {"name": "r²SCAN", "program": "dft", "known_error": "In our tests on 74 crystals, 83 quadrupole couplings of various elements lay typically 10% from the measured ones, and within 25% four times in five, though small ones can be far off."}, "notes": ["The gradients are for atoms at rest. Vzz is the tensor's principal value of largest size. A coupling is the size of eQVzz/h, for the isotope's tabulated quadrupole moment Q (Stone, IAEA, INDC(NDS)-0833, 2021). A site's number counts its element's sites in the structure's order."], "caution": "Some of these results are doubtful; see the notes after them.", "values": {"sites": {"Sc1": {"Vzz_1e21_V_per_m2": -0.3, "asymmetry": 0.9, "isotope": "45Sc", "quadrupole_coupling_size_MHz": 1.58, "highest_NQR_line_MHz": 0.308}, "Sc2": {"Vzz_1e21_V_per_m2": 0.91, "asymmetry": 0.65, "isotope": "45Sc", "quadrupole_coupling_size_MHz": 4.86, "highest_NQR_line_MHz": 0.994}, "Cu1": {"Vzz_1e21_V_per_m2": 1.49, "asymmetry": 0.25, "Vzz_axis": "along a", "isotope": "63Cu", "quadrupole_coupling_size_MHz": 7.91, "highest_NQR_line_MHz": 4.0}, "Cu2": {"Vzz_1e21_V_per_m2": 0.45, "asymmetry": 0.93, "Vzz_axis": "along c", "isotope": "63Cu", "quadrupole_coupling_size_MHz": 2.37, "highest_NQR_line_MHz": 1.34}, "Cu3": {"Vzz_1e21_V_per_m2": -0.44, "asymmetry": 0.45, "Vzz_axis": "along a", "isotope": "63Cu", "quadrupole_coupling_size_MHz": 2.34, "highest_NQR_line_MHz": 1.21}, "Al": {"Vzz_1e21_V_per_m2": 0.32, "asymmetry": 0.02, "isotope": "27Al", "quadrupole_coupling_size_MHz": 1.12, "highest_NQR_line_MHz": 0.337}}}, "structure": {"cell": {"a": 4.588, "b": 13.866, "c": 6.57}, "sites": [["Sc", "4k", 0, 0, 0.2375], ["Sc", "8n", 0, 0.3294, 0.2475], ["Cu", "2b", 0.5, 0, 0], ["Cu", "4i", 0, 0.1679, 0], ["Cu", "4j", 0, 0.1532, 0.5], ["Al", "2c", 0.5, 0, 0.5]], "relaxed_in": "r²SCAN", "starting_structure": "a calculated one from the Alexandria database"}, "ground_state": {"method": "r²SCAN", "program": "dft", "energy_above_hull_meV_per_atom": 10, "magnetic_order": "none"}, "notes_on_the_results": {"notes": ["At Cu3, a coarser mesh of k-points changes the gradient by 15%.", "By Löwdin's projections, Cu1's d orbitals hold 9.68 electrons, and dxy + dx²−y² − (dxz + dyz)/2 − dz² is +0.01, with z along the axis of Vzz; Cu2's d orbitals hold 9.68 electrons, and dxy + dx²−y² − (dxz + dyz)/2 − dz² is 0.00, with z along the axis of Vzz; Cu3's d orbitals hold 9.68 electrons, and dxy + dx²−y² − (dxz + dyz)/2 − dz² is 0.00, with z along the axis of Vzz. These counts move charge from anions to cations, so they compare only between sites with like neighbours, and to about 0.03 electron. A positive imbalance makes Vzz more positive, but uneven p orbitals, which aren't counted, often outweigh it.", "At Sc1, Sc2 and Al, a coarser mesh of k-points may change the gradient by up to a quarter, or by 0.04 × 10²¹ V/m² where it is small.", "Where the asymmetry is near 1, Vzz's sign and axis say little."]}, "run_times": {"this_property": ["r²SCAN single point with electric field gradients, 2 runs (12 atoms): 13 s (432 k-points) and 20 s (900 k-points) on 16 vCPUs (AMD EPYC).", "r²SCAN single point (12 atoms, 432 k-points): 17 s on 16 vCPUs (AMD EPYC).", "Together these used 13 vCPU-minutes."]}}